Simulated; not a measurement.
{"formula": "C22H22N4NiO4", "space_group": "P-1", "property": "effective masses", "method": {"name": "r²SCAN+rVV10 without spin–orbit coupling or phonons, as the bare bands' conductivity masses, averaged over each edge's carriers at 300 K", "program": "The DFT code and BoltzTraP2 26.3.1"}, "notes": ["A carrier's mass is the harmonic mean over directions.", "The distance to the next band is the least at one k-point, among the states within 0.1 eV of the edge.", "A density-of-states mass is that of one band with both spins which would hold as many carriers.", "The moments are held in their order, which a real crystal may have lost at 300 K. Another order, even of nearly the same energy, can halve or double a heavy mass.", "Values are capped at 50 mₑ. A heavier mass is only rough, and the interpolation's noise can make it far too light.", "Coordinates of k are in the reciprocal axes of the conventional cell.", "The remaining notes are on the crystal's structure and ground state.", "Without a U, the gap in r²SCAN+rVV10 of a compound with moments on an open d shell can be several times too narrow.", "r²SCAN+rVV10 can choose the wrong magnetic order, or give one to a crystal that really has none."], "caution": "Some of these results are doubtful; see the notes after them.", "values": {"electron_mass_mₑ": 8.8, "electron_masses_by_direction_mₑ": {"at 14° from [1−11]": 3.9, "at 17° from [11−1]": 12, "at 12° from [1−1−1]": "over 50"}, "electron_density_of_states_mass_mₑ": 6.4, "effective_density_of_conduction_states_at_300_K_per_cm3": 4.1e+20, "conduction_bottom_at": "zone-boundary point k = (0.5, 0, 0)", "distance_to_the_next_conduction_band_of_its_spin_eV": 0.04, "distance_to_the_conduction_bottom_of_the_other_spin_eV": 0.03, "hole_mass_mₑ": 28, "hole_masses_by_direction_mₑ": {"at 21° from [11−1]": 18, "at 12° from [111]": 19, "at 19° from [1−11]": "over 50"}, "hole_density_of_states_mass_mₑ": 9.1, "effective_density_of_valence_states_at_300_K_per_cm3": 6.9e+20, "valence_top_at": "zone-boundary point k = (0, 0.5, 0.5)", "distance_to_the_next_valence_band_of_its_spin_eV": 0.37, "distance_to_the_valence_top_of_the_other_spin_eV": 0.34}, "structure": {"cell": {"a": 6.054, "b": 9.557, "c": 10.307, "alpha": 63.74, "beta": 85.48, "gamma": 74.19}, "sites": [["N", "2i", 0.0382, 0.6705, 0.5144], ["N", "2i", 0.2571, 0.8066, 0.1525], ["H", "2i", 0.0025, 0.76, 0.7218], ["H", "2i", 0.0967, 0.6334, 0.1756], ["H", "2i", 0.2148, 0.4463, 0.9563], ["H", "2i", 0.2603, 0.0656, 0.5575], ["H", "2i", 0.2542, 0.3815, 0.1446], ["H", "2i", 0.2374, 0.2506, 0.6937], ["H", "2i", 0.2735, 0.8712, 0.5729], ["H", "2i", 0.4516, 0.2842, 0.053], ["H", "2i", 0.4088, 0.4001, 0.3379], ["H", "2i", 0.4848, 0.8997, 0.6642], ["H", "2i", 0.4454, 0.9615, 0.1427], ["Ni", "1a", 0, 0, 0], ["C", "2i", 0.0084, 0.814, 0.7938], ["C", "2i", 0.1312, 0.2224, 0.087], ["C", "2i", 0.1596, 0.9127, 0.7616], ["C", "2i", 0.1974, 0.5699, 0.5805], ["C", "2i", 0.2708, 0.3404, 0.0603], ["C", "2i", 0.2489, 0.6519, 0.2071], ["C", "2i", 0.3028, 0.9366, 0.631], ["C", "2i", 0.3807, 0.2832, 0.7186], ["C", "2i", 0.3877, 0.4433, 0.6662], ["C", "2i", 0.4218, 0.5231, 0.2968], ["C", "2i", 0.4387, 0.837, 0.1901], ["O", "2i", 0.152, 0.164, -0.004], ["O", "2i", 0.1894, 0.9838, 0.8346]], "relaxed_in": "r²SCAN+rVV10", "starting_structure": "a measured one from the Crystallography Open Database"}, "ground_state": {"method": "r²SCAN+rVV10", "program": "dft", "energy_above_hull_meV_per_atom": 217, "magnetic_order": "ferromagnetic", "kind_of_order_is_decided_in_this_method": false}, "notes_on_the_results": {"notes": ["Electrons, whose edge lies at the zone-boundary point k = (0.5, 0, 0): 3.90 mₑ at 14° from [1−11], 12.4 at 17° from [11−1] and 460 at 12° from [1−1−1], with a harmonic mean of 8.84. Their density-of-states mass, that of one band with both spins which would hold as many carriers as all their valleys do, is 6.42 mₑ. At the edge's own wavevector, the next band of its spin lies 0.19 eV higher. Among the states within 0.1 eV of the edge, that vertical distance falls to about 0.04 eV. The other spin's edge lies about 0.03 eV higher.", "The valence band comes within 0.02 eV of its top at the zone-boundary point k = (0.5, 0, 0) too.", "Holes, whose edge lies at the zone-boundary point k = (0, 0.5, 0.5): 18.1 mₑ at 21° from [11−1], 19.4 at 12° from [111] and 1300 at 19° from [1−11], with a harmonic mean of 27.9. Their band comes within 0.02 eV of that edge at the zone-boundary point k = (0.5, 0, 0), where the gap counts as direct. Their density-of-states mass, that of one band with both spins which would hold as many carriers as all their valleys do, is 9.11 mₑ. At the edge's own wavevector, the next band of its spin lies 0.43 eV lower. Among the states within 0.1 eV of the edge, that vertical distance falls to about 0.37 eV. The other spin's edge lies about 0.34 eV lower.", "The gap of these bands, 1.48 eV, is well under HSE06's, 2.96, but HSE06 can overstate the gaps of such compounds, so either may be the nearer.", "The remaining notes are on the crystal's structure and ground state.", "Its volume ends 8% smaller than in the measured structure from which it began. The calculation leaves out thermal and zero-point expansion.", "The magnetic order is undecided, since the lowest states are too close to rank with confidence."], "on_the_method": {"known_error": "We have no test on magnets or on crystals of molecules or on bands as narrow as its electrons' and holes', whose masses depend strongly on the functional, and whose real carriers often hop as small polarons."}}, "run_times": {"this_property": ["r²SCAN+rVV10 single point with band energies, 4 runs (53 atoms, 96 k-points, spin-polarised): from 55 s (bands at 305 k-points) to 2.9 min (bands at 320 k-points) on 16 vCPUs, summing to 6.4 min.", "BoltzTraP2, band interpolation and Boltzmann transport (53 atoms, 7 bands, 327 irreducible k-points): 4 s on 4 vCPUs (AMD EPYC).", "Together these used 1.7 vCPU-hours."]}}